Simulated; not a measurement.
{"formula": "La5Zn2Sb", "space_group": "I4/mcm", "property": "plasma frequency and Fermi velocity", "method": {"name": "r²SCAN", "program": "The DFT code and BoltzTraP2 26.3.1", "known_error": "In our tests on 28 metals, its plasma frequencies missed the measured ones by 13% in the median and were mostly too high, most of all in the magnets Fe and FeSn, at 1.7 and 2.6 times the measured."}, "notes": ["BoltzTraP2 interpolated the bands from 726 irreducible k-points. The sums over the Fermi surface are at 300 K, without spin–orbit coupling. The plasma frequency is Drude's, unscreened. All electrons are taken to have one mean free path λ, which isn't calculated. Correlations that make electrons heavier are left out.", "These are the figures of the magnetic order that is given, and can change much with that order."], "caution": "The crystal's structure or ground state is in some doubt; see the notes after the results.", "values": {"plasma_frequency_eV": 2.02, "rms_fermi_velocity_1e5_m_per_s": 2.5, "resistivity_times_mean_free_path_1e-16_ohm_m2": 32.7, "lowest_plasma_frequency_eV": 1.79, "highest_plasma_frequency_eV": 2.42, "resistivity_times_mean_free_path_along_best_axis_1e-16_ohm_m2": 25.3, "resistivity_times_mean_free_path_along_worst_axis_1e-16_ohm_m2": 38.3, "spin_polarisation_of_current_percent": -1}, "structure": {"cell": {"a": 8.67, "c": 13.109}, "sites": [["La", "4c", 0, 0, 0], ["La", "16l", 0.1562, 0.6562, 0.1445], ["Zn", "8h", 0.3607, 0.8607, 0], ["Sb", "4a", 0, 0, 0.25]], "relaxed_in": "r²SCAN", "starting_structure": "a calculated one from the Alexandria database"}, "ground_state": {"method": "r²SCAN", "program": "dft", "energy_above_hull_meV_per_atom": 26, "magnetic_order": "ferromagnetic"}, "notes_on_the_results": {"notes": ["The plasma frequency is 1.79 eV in the ab plane and 2.42 along c, with a root mean square of 2.02.", "The resistivity times λ is 38.3 × 10⁻¹⁶ Ω m² in the ab plane and 25.3 along c, with a harmonic mean of 32.7.", "The mean plasma frequency is 1.42 eV for the majority spin and 1.43 eV for the minority spin, which add in squares. In these sums the two spins have 0.35 and 0.41 states per eV and atom, with root-mean-square velocities of 2.60 and 2.42 × 10⁵ m/s. With one relaxation time, the current's spin polarisation is 1%, in favour of the minority spin.", "The remaining notes are on the crystal's structure and ground state.", "DFT often gives a metal weak moments that the real one lacks, so this one's may not be real."]}, "run_times": {"this_property": ["r²SCAN single point with band energies, 10 runs (16 atoms, 200 k-points, spin-polarised): from 60 s (bands at 22 k-points) to 2.8 min (bands at 320 k-points) on 16 vCPUs (AMD EPYC), summing to 20 min.", "BoltzTraP2, band interpolation and Boltzmann transport, 5 runs (16 atoms, 21 bands): from 4 s (22 irreducible k-points) to 12 s (726 irreducible k-points) on 4 vCPUs (Intel Xeon), summing to 30 s.", "Together these used 5.3 vCPU-hours."]}}